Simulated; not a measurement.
{"formula": "CuFeO(PO4)", "space_group": "Pnma", "property": "pair of antisites", "of": {"defect": "Cu and Fe on each other's sites", "charge": 0}, "method": {"name": "r²SCAN+U (U = 2.5 eV on Fe) supercell, relaxed in a fixed cell", "program": "dft", "known_error": "It wasn't checked against measurement; in our tests larger cells changed it by up to 0.52 eV, and may change it by more where the two atoms aren't neighbours or leave their sites."}, "notes": ["Two nearby atoms of unlike elements, from among Cu and Fe, were exchanged in an antiferromagnetic supercell of 128 atoms that repeats every 10.4 Å, and all atoms were relaxed in the fixed cell.", "Only the neutral defect was calculated, though in a crystal with a gap a charged one may cost less.", "The remaining notes are on the crystal's structure and ground state.", "r²SCAN+U can choose the wrong magnetic order, or give one to a crystal that really has none."], "caution": "Some of these results are doubtful; see the notes after them.", "values": {"energy_to_exchange_two_nearby_atoms_eV": 0.9}, "structure": {"cell": {"a": 7.584, "b": 6.407, "c": 7.144}, "sites": [["Cu", "4a", 0, 0, 0], ["Fe", "4c", 0.1757, 0.25, 0.287], ["P", "4c", 0.3921, 0.25, 0.8691], ["O", "4c", 0.0687, 0.25, 0.5313], ["O", "4c", 0.2364, 0.25, 0.0042], ["O", "4c", 0.4152, 0.25, 0.3699], ["O", "8d", 0.1236, 0.5564, 0.2399]], "relaxed_in": "r²SCAN+U (U = 2.5 eV on Fe)", "starting_structure": "a measured one from the Crystallography Open Database"}, "ground_state": {"method": "r²SCAN+U", "program": "dft", "energy_above_hull_meV_per_atom": 0, "magnetic_order": "antiferromagnetic"}, "notes_on_the_results": {"notes": ["The cheapest pair is Cu–Fe (2.92 Å), whose exchange takes 0.90 eV.", "The mean distance to the atoms that were nearest to each site goes from 1.97 to 1.97 Å with Fe on Cu's site (4 O) and from 2.00 to 2.05 Å with Cu on Fe's site (5 O, which end at 1.91 to 2.18 Å).", "The exchanged atoms' moments: Fe −3.9 μB, against −3.9 on its own site; Cu −0.7 μB, against −0.7 on its own site. Each is counted in a sphere whose size follows the atom's shortest bond, so part of a change can come from that. The crystal's gap in r²SCAN+U is 1.46 eV, and the swap leaves 1.0 electrons in it, about 0.4 eV above the valence band. Its empty levels lie down to about 0.2 eV under the conduction band.", "With a U, electrons can settle in several states. Those beside the swap weren't fully searched, and no start moved an electron between atoms, so a lower state may have been missed.", "A learned potential (PET-OMat) gave DFT its first guesses, and found no other low minimum by pushing the atoms around this pair, leaving aside any in which it goes back. Also relaxed: Cu–Fe (2.93 Å), 0.03 eV higher; another Cu–Fe (2.93 Å), 0.07 eV higher; another Cu–Fe (2.92 Å), 0.12 eV higher; Cu–Fe (3.31 Å), 0.13 eV higher; Cu–Fe (3.30 Å), 0.15 eV higher; another Cu–Fe (3.31 Å), 0.17 eV higher; another Cu–Fe (3.30 Å), 0.23 eV higher.", "The remaining notes are on the crystal's structure and ground state.", "In its magnetic order, a distortion shifts atoms by up to 0.02 Å, which is averaged out in the structure that is given.", "The crystal has moments on Cu, which has no U, and in our tests on such compounds the gap in r²SCAN+U was typically a third of HSE06's."]}, "run_times": {"this_property": ["The learned potential PET-OMat, relaxations of a supercell with an antisite pair (128 atoms, 8 defect positions): 2.0 min on 16 vCPUs (Intel Xeon).", "r²SCAN+U relaxation in a fixed cell, 13 runs (128 atoms, 4 k-points, spin-polarised): from 60 s (5 steps) to 5.1 min (11 steps) on 16 vCPUs, summing to 35 min.", "r²SCAN+U single point, 24 runs (spin-polarised): from 34 s (128 atoms, 4 k-points) to 8.4 min (128 atoms, 18 k-points) on 16 vCPUs, summing to 63 min.", "Together these used 27 vCPU-hours.", "Its runs, timed or not, include those on the perfect crystal."]}}